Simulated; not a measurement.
{"formula": "Ga2SiF6", "space_group": "Pnnm", "property": "refractive index and optical absorption", "method": {"name": "r²SCAN by independent particles, moved to HSE06's gap, without excitons, local fields, phonons or spin–orbit coupling", "program": "dft", "known_error": "In our tests on 54 crystals with direct gaps over 1.2 eV, it missed the refractive index measured below the gap by 3% on average, while Abbe numbers were about a quarter too high, and absorption near the edge was often only half the measured."}, "notes": ["The onsets rest on HSE06's gap, which is too narrow in such halides, and leave out excitons, which lower a real edge and so take back part of that error. In our tests on five, that gap lay from 1.5 eV under the measured edge of absorption to 0.3 above it.", "Coordinates of k are in the reciprocal axes of the conventional cell.", "The remaining notes are on the crystal's structure and ground state.", "The gap of a halide in r²SCAN is typically 25 to 35% too narrow, by our tests."], "structure": {"cell": {"a": 7.27, "b": 7.873, "c": 5.353}, "sites": [["Ga", "4g", 0.4263, 0.2182, 0], ["Si", "2a", 0, 0, 0], ["F", "4g", 0.1108, 0.1902, 0], ["F", "8h", 0.1457, 0.9284, 0.2245]], "relaxed_in": "r²SCAN", "starting_structure": "a calculated one from the Alexandria database"}, "values": {"refractive_index_at_long_wavelengths": 1.6, "electronic_permittivity": 2.55, "refractive_index_at_589_nm": 1.63, "refractive_index_at_589_nm_by_polarisation": {"along a": 1.6, "along b": 1.68, "along c": 1.61}, "birefringence_at_long_wavelengths": 0.067, "birefringence_at_589_nm": 0.083, "abbe_number": 24, "onset_of_direct_absorption_at_1_per_μm_eV": 5.14, "onset_above_band_gap_eV": 0.17, "onset_of_direct_absorption_at_10_per_μm_eV": 5.25, "direct_absorption_at_589_nm_per_μm": 0, "efficiency_of_an_ideal_solar_cell_0.5_μm_thick_by_direct_absorption_percent": 0.0}, "ground_state": {"method": "r²SCAN", "program": "dft", "energy_above_hull_meV_per_atom": 104, "magnetic_order": "none"}, "notes_on_the_results": {"notes": ["Every transition is moved up by 0.64 eV, which makes the least direct gap 5.07 eV, as in HSE06. The band gap in HSE06 is 4.96 eV, and without phonons nothing is absorbed between the two.", "The transition across r²SCAN's least direct gap, at the zone-boundary point k = (0.5, 0, 0.5), is forbidden or nearly so: its Kane energy 2|p|²/m is under 0.01 eV. The first transition at that point whose mean Kane energy is 1 eV or more lies 0.77 eV higher.", "The polarisations' onsets lie close together: their spread, from where one reaches 1 per μm to where all do, is 0.05 eV.", "Up to 12 eV, the mean ε₂, smoothed by 0.1 eV, has 5 peaks, of which the lowest in energy and the most prominent are 5.4 at 6.4 eV, 3.7 at 7.4 eV, 1.3 at 9.5 eV and 1.0 at 11.7 eV.", "The remaining notes are on the crystal's structure and ground state.", "The crystal's relaxation began in space group P2_1/c with 18 atoms in the primitive cell, and ended within 0.03 Å of the higher symmetry of space group Pnnm."]}, "run_times": {"this_property": ["HSE06 single point with band energies (18 atoms, 16 k-points, bands at 3 k-points): 15 s on 16 vCPUs (AMD EPYC).", "r²SCAN single point with independent-particle optics (18 atoms, 54 k-points, 134 bands, k·p interpolation between the k-points): 63 s on 4 vCPUs (AMD EPYC).", "r²SCAN single point with independent-particle optics (18 atoms, 54 k-points, 1 k-point for the optics, 35 empty bands): 23 s on 4 vCPUs (AMD EPYC).", "Together these used 9.7 vCPU-minutes."]}}